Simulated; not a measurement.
{"formula": "La2Pd2Bi", "space_group": "P4/mbm", "property": "orbital make-up of the electronic states", "method": {"name": "r²SCAN+rVV10, with Löwdin's projections of the states", "program": "our DFT code", "known_error": "In our tests on 61 crystals, our DFT code and VASP agreed within 0.05 eV on a centre and 1 point on a share nine times in ten, but another choice of orbitals often changes a share by 10 to 60% of itself, and typically moves a centre by 0.1 eV, or by 0.3 for an early metal's d and 0.7 for a metal's p."}, "notes": ["Our DFT code projects the states on free atoms' orbitals, made orthogonal by Löwdin's method, and our own script averages over energy, so counts and shares are approximate.", "A shell's centre is the mean energy of the middle 80% of its filled states, over all its element's atoms, and its marks are the means around their 10% and 90% points. Its count includes its share of the bonds, so a formally empty shell has one too.", "Energies are from the Fermi level, and states are counted down to −12 eV, or −17 for La 5d, Bi 6s and Bi 6p. A shell may have gaps between its marks, so its centre is a mean and needn't be a level. Weight in a distant band can pull a mark far out, and the centre too.", "Densities of states are of both spins, and are converged to about 5%, except beside narrow peaks and in dips. Those at the Fermi level are averaged over about 0.1 eV, so beside a steep edge they take in its tail.", "The rest of the states lies in shells that aren't named, such as most elements' outer s, or in no orbital, as between the atoms. Most metals' empty p shells aren't projected on, so their neighbours' counts and shares take in part of that weight.", "The d shell of La is wide enough to take in part of the neighbours' states, so its weight in the filled states and at the Fermi level can be too high.", "The f shell of La is empty in the free atom, so its count is mixed in from other states, and its weight in the filled states and at the Fermi level depends much on the projection.", "These states are calculated without spin–orbit coupling, which would split Bi 6p."], "values": {"filled_shells": {"La 5d": {"electrons_per_atom": 2.0, "centre_eV": -2.48, "lower_mark_eV": -5.2, "upper_mark_eV": -0.3}, "La 4f": {"electrons_per_atom": 0.2, "centre_eV": -1.97, "lower_mark_eV": -3.9, "upper_mark_eV": -0.2}, "Pd 4d": {"electrons_per_atom": 9.3, "centre_eV": -3.3, "lower_mark_eV": -4.2, "upper_mark_eV": -2.2}, "Bi 6s": {"electrons_per_atom": 1.6, "centre_eV": -10.98, "lower_mark_eV": -11.2, "upper_mark_eV": -7.8}, "Bi 6p": {"electrons_per_atom": 3.5, "centre_eV": -2.59, "lower_mark_eV": -4.3, "upper_mark_eV": -0.5}}, "states_at_the_fermi_level_per_eV_per_atom": 0.71, "mean_states_per_eV_per_atom_in_ranges_from_the_fermi_level": {"−1.5 to 0 eV": 0.53, "−0.3 to 0 eV": 0.6, "0 to 0.3 eV": 0.64, "0 to 1.5 eV": 0.65}, "shares_at_the_fermi_level_percent": {"La 5d": 52, "Bi 6p": 14, "Pd 4d": 10, "La 4f": 6, "Bi 6s": 1, "the rest": 17}, "states_at_the_fermi_level_per_eV_per_atom_of_its_element": {"La 5d": 0.92, "La 4f": 0.1, "Pd 4d": 0.19, "Bi 6s": 0.02, "Bi 6p": 0.49}}, "structure": {"cell": {"a": 7.814, "c": 4.105}, "sites": [["La", "4g", 0.1805, 0.6805, 0], ["Pd", "4h", 0.377, 0.877, 0.5], ["Bi", "2b", 0, 0, 0.5]], "relaxed_in": "r²SCAN+rVV10", "starting_structure": "a calculated one from the Alexandria database"}, "ground_state": {"method": "r²SCAN+rVV10", "program": "our DFT code", "energy_above_hull_meV_per_atom": 61, "magnetic_order": "none"}, "notes_on_the_results": {"notes": ["Within 1.5 eV of the Fermi level the density of states, per eV and atom and averaged over about 0.1 eV, is highest (0.97) at the upper end of that range. Within 1.5 eV of the Fermi level it is lowest (0.34) at +0.55 eV."]}, "run_times": {"this_property": ["Our DFT code, r²SCAN+rVV10 single point with density of states (10 atoms, 225 k-points, 1,296-point k-mesh for the density of states): 26 s on 16 vCPUs (AMD EPYC)."]}}